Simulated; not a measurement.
{"material": "amorphous GeO₂", "defect": "Al in place of Ge", "method": "These results are calculated by density functional theory, in the hybrid HSE06 unless a key names another functional. The film is modelled by 6 periodic cells, with no surface, which were chosen from 11 for a low energy and a wide gap. First the learned potential PET-MAD-S 1.6 quenched them from the melt at about 60 K/ps, with springs to keep hot anions from pairing. r²SCAN then aged each by keeping whichever of over 100 local disturbances lowered it, and r²SCAN+rVV10 relaxed it to zero stress. Plain r²SCAN then relaxed its atoms once more. Each site is a random Ge atom of a cell. The film only relaxes about the defect, and isn't melted or annealed with it, so an impurity that was there during growth may be bonded otherwise. Our plane-wave PAW DFT code relaxed each charge at fixed volume and spin, first in r²SCAN (500 eV) from distorted starts and from the neighbouring charges' structures, and then in HSE06 (450 eV) from the best of those, at the k-point (¼, ¼, ¼), with Γ too for the band edges. Spin–orbit coupling and zero-point motion are left out. Charged cells have Kumagai and Oba's correction, and vertical levels that of Gake et al., both in our own code, with the film's dielectric constants from perturbation theory in r²SCAN, at Γ in one to three of its cells.", "known_error": "In our tests, mostly on vacancies, H and main-group guests in oxides and nitrides, a site's thermodynamic level in HSE06 moved by 0.05 eV in VASP at the same structures (root mean square), by 0.2 in a cell four times as large, and by 0.2 with 60% more starts, which moved a mean of six sites by 0.1. Most hardly moved, and a few by 1 eV or more. Those starts moved HSE06's vertical levels by 0.4 eV, and formation energies in both HSE06 and r²SCAN by 0.2, apart from two sites in Si₃N₄. Where we compared them, HSE06's gaps of such cells lay from about 1.5 eV under measured ones (SiO₂ and AlN) to about 1 over (Nb₂O₅), so whether a level near an edge is in a real film's gap isn't settled.", "check_against_measurements": "In HSE06, eleven vertical levels in amorphous oxides were 0.9 eV from measured absorption, photoemission and detrapping energies (root mean square), which misses our bar of 0.6, though an absorption also has the attraction that these leave out. The error in a change was 1.2 eV, against 2.1 for predicting none. HSE06's thermodynamic levels in two silicate glasses failed against redox potentials in melts: under 80% of pairs were in order, and changes were worse than predicting none. A melt compensates each charge and these cells don't, and the errors follow the defect's charge, by about 1 eV for each unit.", "definitions": "A level is the Fermi level at which two relaxed charges are equal in energy, whatever barrier lies between them. A vertical level keeps the atoms of its first charge, and has no attraction between electron and hole. Each method's edges are its own highest filled and lowest empty levels of the same cell with nothing added. They can be tail states, and they and the film's own traps can lie on the miscoordinated atoms that a fast quench leaves. U is the level at which a charge gains an electron less that at which it loses one. It is given only at sites where every carrier is on or beside the defect, and the spin on the Al changes in both steps with no bond between anions made or broken, so its mean needn't be the difference of the mean levels. A carrier counts as spread if under about half of it lies in a sphere of 15 atoms' volume. So small a cell can't hold a shallow, hydrogen-like state. A state with no unpaired electron is spin-restricted. Each method has its own state of each charge, which is the lowest that it found, except that one with a spread carrier has to be 0.7 eV lower to count, and one with a carrier trapped elsewhere 0.5 eV. Charges that weren't tried can be lower, as the film itself can trap further carriers. A bond is any contact within 0.45 Å of the covalent radii's sum that no third atom bridges at over 80°. Formation energies have the Fermi level at the method's own valence edge, and exchange atoms with fcc Al and Ge. They leave out what the glass itself gained, where undoing the defect shows a gain. If the Al held all the change, its formal valence would be the charge plus 4. An atom's spin or share is that in its Voronoi cell.", "charges_tried": ["0", "−1"], "site": "2 of 6", "place_angstrom": [6.72, 4.62, 4.1], "bonds_of_the_Ge_that_was_there_in_r2scan": "O at 1.72, O at 1.74, O at 1.75, O at 1.76 Å", "the_host_cells_atoms_by_number_of_bonds_in_r2scan": {"Ge": {"4": 36}, "O": {"2": 72}}, "structure_before_relaxing_made_from_the_r2scan_host": {"lattice_angstrom": [[11.994, -0.055, -0.457], [-0.064, 13.009, -0.021], [-0.457, 0.013, 11.754]], "positions_angstrom": {"Ge1": [7.3, 2.34, 7.74], "Ge2": [1.09, 11.44, 0.11], "Ge3": [5.47, 3.15, 1.85], "Ge4": [3.83, 7.28, 7.82], "Ge5": [9.53, 8.63, 2.75], "Ge6": [8.11, 8.25, 7.25], "Ge7": [3.83, 7.45, 4.79], "Ge8": [0.98, 6.2, 7.11], "Ge9": [3.81, 0.71, 3.23], "Ge10": [1.48, 1.6, 10.77], "Ge11": [1.47, 12.85, 5.11], "Ge12": [7.43, 9.04, 10.18], "Ge13": [3.12, 9.73, 11.31], "Ge14": [3.67, 4.79, 3.41], "Ge15": [11.74, 3.31, 0.39], "Ge16": [9.01, 2.86, 5.45], "Ge17": [10.55, 12.72, -0.31], "Ge18": [7.4, 6.18, 11.47], "Ge19": [8.37, 11.04, 0.94], "Ge20": [4.8, 7.33, 10.65], "Ge21": [1.98, 1.33, 7.74], "Ge22": [4.63, 1.23, 11.28], "Ge23": [10.37, 5.74, 1.64], "Ge24": [10.98, 8.35, 5.73], "Ge25": [3.99, 10.48, 8.29], "Ge26": [5.05, 0.28, 8.36], "Ge27": [9.55, 2.2, 9.81], "Ge28": [11.16, 3.31, 3.51], "Ge29": [7.72, 5.34, 8.5], "Ge30": [1.89, 3.65, 5.6], "Ge31": [5.19, 11.58, 1.57], "Ge32": [1.78, 9.92, 6.02], "Ge33": [0.87, 13.34, 2.28], "Ge34": [10.55, 4.41, 7.74], "Ge35": [6.94, 7.78, 4.35], "O36": [7.86, 2.24, 9.4], "O37": [2.5, 1.13, 2.12], "O38": [5.7, 6.48, 11.89], "O39": [-1.41, 2.97, 9.07], "O40": [10.24, 8.97, 4.3], "O41": [6.8, 4.12, 2.42], "O42": [7.4, 3.29, 4.96], "O43": [4.49, 12.12, 3.08], "O44": [7.03, 4.07, 7.52], "O45": [4.67, 12.85, 0.51], "O46": [6.0, 2.44, 0.37], "O47": [1.86, 9.96, -0.32], "O48": [9.89, 4.22, 6.12], "O49": [8.22, 7.65, 10.91], "O50": [9.85, 2.27, 4.05], "O51": [0.22, 9.52, 6.7], "O52": [3.33, 0.41, 8.34], "O53": [7.82, 8.27, 2.91], "O54": [1.02, 1.81, 9.09], "O55": [7.39, 8.74, 5.74], "O56": [11.37, 11.22, -0.68], "O57": [2.59, 8.61, 5.21], "O58": [0.21, 3.27, 5.37], "O59": [2.58, 3.56, 4.01], "O60": [3.15, 2.06, 10.89], "O61": [9.46, 5.46, 8.6], "O62": [4.46, 10.11, 1.01], "O63": [5.26, 8.08, 3.99], "O64": [5.27, 11.62, 7.91], "O65": [11.98, 2.78, 2.06], "O66": [4.09, 4.27, 1.8], "O67": [0.99, 0.32, 6.7], "O68": [3.06, 6.42, 3.59], "O69": [5.6, 0.65, 9.97], "O70": [11.61, 5.08, 0.57], "O71": [0.65, 2.89, 11.63], "O72": [2.58, 10.77, 7.31], "O73": [4.51, 8.89, 7.85], "O74": [4.41, 6.71, 6.28], "O75": [2.59, 2.71, 6.87], "O76": [0.31, 13.44, 3.92], "O77": [5.04, 4.74, 4.51], "O78": [6.9, 11.31, 1.81], "O79": [9.74, 2.93, 11.39], "O80": [2.06, 7.32, 7.94], "O81": [3.62, 10.73, 9.97], "O82": [7.93, 9.41, 8.55], "O83": [9.83, 8.08, 7.01], "O84": [5.72, 8.79, 10.31], "O85": [9.55, 10.11, 1.82], "O86": [4.5, 6.4, 9.18], "O87": [2.08, 5.3, 6.12], "O88": [3.26, 7.99, 11.12], "O89": [7.21, 6.86, 7.81], "O90": [7.19, 5.08, 10.13], "O91": [11.65, 13.74, 0.64], "O92": [10.46, 4.89, 3.18], "O93": [1.53, 11.14, 4.8], "O94": [1.25, 11.67, 1.85], "O95": [-2.0, 0.58, 10.39], "O96": [11.81, 6.82, 5.54], "O97": [8.61, 1.74, 6.73], "O98": [5.07, 1.9, 3.04], "O99": [8.75, 5.49, 1.02], "O100": [12.15, 5.08, 7.77], "O101": [1.73, 12.87, -0.7], "O102": [9.11, 12.6, 0.67], "O103": [3.1, 0.61, 4.83], "O104": [7.48, 6.12, 4.56], "O105": [7.74, 10.5, 11.05], "O106": [5.89, 1.41, 7.34], "O107": [10.54, 7.45, 1.95], "Al108": [6.72, 4.62, 4.1]}}, "gap_in_hse06_ev": 5.3, "gap_in_r2scan_ev": 4.03, "levels": [{"charges": "0/−1", "above_valence_edge_in_hse06_ev": 1.86, "below_conduction_edge_in_hse06_ev": 3.44, "above_valence_edge_in_r2scan_ev": 1.12, "notes_on_hse06": ["Here the spin changes on the atoms beside the Al, and hardly on the Al itself."]}], "vertical_levels": [{"from_charge": "0", "to_charge": "−1", "above_valence_edge_in_hse06_ev": 3.6, "below_conduction_edge_in_hse06_ev": 1.7}, {"from_charge": "−1", "to_charge": "0", "above_valence_edge_in_hse06_ev": 0.66, "below_conduction_edge_in_hse06_ev": 4.65}], "states_in_hse06": [{"charge": "0", "unpaired_electrons": 1, "carriers": "on or beside the defect", "lowest_of_the_charges_tried_at_fermi_levels": "below 1.86 eV", "formation_energy_in_r2scan_ev": -1.34, "bonds_of_the_added_Al": "O at 1.69, O at 1.70, O at 1.74, O at 1.83 Å", "atoms_with_most_spin": [{"atom": "O41", "spin": 0.56, "from_the_added_atom_angstrom": 1.8, "bonds": "Ge at 1.79, Al at 1.83 Å"}, {"atom": "O42", "spin": 0.4, "from_the_added_atom_angstrom": 1.7, "bonds": "Al at 1.74, Ge at 1.75 Å"}], "other_minima": [{"uncorrected_energy_over_this_in_hse06_ev": 0.37, "unpaired_electrons": 1}], "unpaired_electrons_tried_in_either_method": [1], "starts": {"HSE06": 3, "r²SCAN": 8}, "largest_force_ev_per_angstrom": 0.025, "relaxed_positions_of_atoms_that_moved_over_0.15_angstrom": {"Ge3": [5.56, 3.05, 2.04], "O41": [6.96, 3.94, 2.72], "O42": [7.43, 3.26, 4.79], "O44": [7.1, 4.07, 7.39], "O46": [6.08, 2.37, 0.53], "O55": [7.38, 8.89, 5.8], "O63": [5.26, 8.22, 4.06], "O66": [4.31, 4.27, 1.88], "O98": [5.08, 1.8, 3.16], "O104": [7.44, 6.26, 4.68], "Al108": [6.71, 4.76, 4.33]}}, {"charge": "−1", "unpaired_electrons": 0, "lowest_of_the_charges_tried_at_fermi_levels": "above 1.86 eV", "formation_energy_in_r2scan_ev": -0.22, "correction_included_in_hse06_ev": 0.34, "bonds_of_the_added_Al": "O at 1.72, O at 1.73, O at 1.75, O at 1.76 Å", "unpaired_electrons_tried_in_either_method": [0], "starts": {"HSE06": 1, "r²SCAN": 7}, "largest_force_ev_per_angstrom": 0.012}]}